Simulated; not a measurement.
{"formula": "KCu7CdO2(SeO3)2Cl9", "space_group": "C2/m", "property": "relaxed structure and formation energy", "method": {"name": "r²SCAN", "program": "dft", "known_error": "On oxides and halides in our tests, it missed measured formation enthalpies by 0.07 eV per atom and volumes by 1% on average. Its competing phases and elements may have used any of our builds. Put on one zero, their energies agreed within 0.13 meV per atom in nine of ten, but about one magnetic run in fifty ended in another state."}, "notes": ["A learned potential took the relaxation's first steps, and DFT finished it. No distortion of lower symmetry was looked for, except any that an order of spins or orbitals brings, so the crystal may be unstable against one.", "The hull is built from a list of measured and predicted phases of these elements, in the same method. Most of those were relaxed by a learned potential and then loosely by DFT, which in a few left the potential's cell as it was.", "In our tests the cohesive energies of 22 transition metals missed by 0.4 eV per atom on average, and a compound carries its elements' errors in proportion.", "A label such as Cu1 counts that element's sites, in the structure's order.", "r²SCAN binds monovalent Cu in oxides too weakly against divalent Cu and the metal, by about 0.1 eV for each Cu atom in our test against measurement. So it makes Cu₂O unstable against CuO and Cu, though the real one is stable. r²SCAN binds monovalent Cu in halides too weakly against divalent Cu and the metal, by 0.3 to 0.5 eV for each Cu atom in our tests against measurement. So it makes the real CuCl, CuBr and CuI unstable, and halides with less Cu too stable.", "r²SCAN can choose the wrong magnetic order, or give one to a crystal that really has none."], "caution": "Some of these results are doubtful; see the notes after them.", "structure": {"cell": {"a": 15.255, "b": 8.769, "c": 15.563, "beta": 90.4}, "sites": [["K", "4i", 0.0014, 0, 0.25], ["Cu", "4i", 0.3333, 0, 0.7495], ["Cu", "4i", 0.4523, 0, 0.9088], ["Cu", "4i", 0.4527, 0, 0.5914], ["Cu", "8j", 0.2268, 0.3223, 0.0911], ["Cu", "8j", 0.2274, 0.3225, 0.4087], ["Cd", "2a", 0, 0, 0], ["Cd", "2c", 0, 0, 0.5], ["O", "4i", 0.3327, 0, 0.8729], ["O", "4i", 0.3342, 0, 0.6265], ["O", "4i", 0.4312, 0, 0.4524], ["O", "4i", 0.4317, 0, 0.0437], ["O", "8j", 0.2148, 0.3523, 0.9535], ["O", "8j", 0.2156, 0.3527, 0.544], ["Se", "4i", 0.3323, 0, 0.4014], ["Se", "4i", 0.3349, 0, 0.099], ["Cl", "4i", 0.1374, 0, 0.599], ["Cl", "4i", 0.1412, 0, 0.8981], ["Cl", "4i", 0.4922, 0, 0.7581], ["Cl", "8j", 0.0647, 0.2159, 0.3995], ["Cl", "8j", 0.0738, 0.2038, 0.0988], ["Cl", "8j", 0.2453, 0.2605, 0.2546]], "relaxed_in": "r²SCAN", "before_relaxation": {"source": "a measured one from the Crystallography Open Database", "space_group": "P6_3/mmc", "cell": {"a": 8.78, "c": 15.521}, "sites": [["K", "2b", 0, 0, 0.25], ["Cu", "2c", "1/3", "2/3", 0.25], ["Cu", "12k", 0.4526, 0.9052, 0.0906], ["Cd", "2a", 0, 0, 0], ["O", "4f", "1/3", "2/3", 0.1267], ["O", "12k", 0.4304, 0.8608, 0.5447], ["Se", "4f", "1/3", "2/3", 0.5973], ["Cl", "6h", 0.4945, 0.989, 0.25], ["Cl", "12k", 0.1369, 0.2738, 0.1018]]}}, "values": {"formation_energy_eV_per_atom": -0.947, "energy_above_hull_meV_per_atom": 11, "cohesive_energy_eV_per_atom": 3.4, "band_gap_eV": 0.74, "gap_is_direct": false, "least_direct_gap_eV": 0.82, "density_g_per_cm3": 3.83, "volume_Å3_per_atom": 18.59, "magnetic_order": "antiferromagnetic", "kind_of_order_is_decided_in_this_method": true, "net_moment_μB_per_formula_unit": 0.0, "dimensions_of_bonding": 3, "is_polar": false, "nearest_neighbours_Å": {"O–Se": 1.7, "Cu–O": 1.89, "Cu–Cl": 2.42, "Cd–Cl": 2.59, "K–Cl": 3.15}, "neighbours": {"K": "6 Cl (2 at 3.15, 3 at 3.16 and 1 at 3.17 Å) [distorted KCl₆ trigonal prism]", "Cu1": "2 O at 1.92 Å (180° apart) and 3 Cl (2 at 2.42 and 1 at 2.43 Å) [CuO₂Cl₃ trigonal bipyramid]", "Cu2 and Cu5": "3 O at 1.90 to 2.13 Å and 3 Cl at 2.43 to 2.65 Å [CuO₃Cl₃ octahedron, uneven bonds, angles 76 to 99°]", "Cu3 and Cu4": "3 O (2 at 1.89 to 1.90 and 1 at 2.16 to 2.19 Å, the nearest two 176° apart) and 3 Cl at 2.51 to 2.66 Å [CuO₃Cl₃ octahedron, uneven bonds, angles 77 to 99°]", "Cd1 and Cd2": "6 Cl at 2.59 to 2.68 Å [CdCl₆ octahedron, angles 87 to 93°]", "O1 and O2": "4 Cu at 1.89 to 1.92 Å", "O3 and O5": "1 Se at 1.70 to 1.71 Å and 2 Cu (1 at 1.90 and 1 at 2.16 to 2.19 Å)", "O4 and O6": "1 Se at 1.71 Å and 2 Cu at 1.91 to 2.13 Å", "Se1 and Se2": "3 O at 1.70 to 1.71 Å [SeO₃ trigonal pyramid]", "Cl1, Cl2, Cl4 and Cl5": "2 Cu at 2.51 to 2.65 Å, 1 Cd at 2.59 to 2.68 Å and 1 K at 3.15 to 3.17 Å", "Cl3 and Cl6": "3 Cu at 2.42 to 2.66 Å"}, "shortest_distances_of_other_pairs_Å": {"Cu–Cu": 3.05, "K–Cd": 3.89}, "lowest_mixture_of_other_formulas": [{"formula": "Cu5O2(SeO3)2Cl2", "space_group": "P2_1/c", "share_of_atoms": 0.607, "formation_energy_eV_per_atom": -0.794, "structure_is_from": "the Materials Project"}, {"formula": "CuCl2", "space_group": "C2/m", "share_of_atoms": 0.214, "formation_energy_eV_per_atom": -0.755, "structure_is_from": "the Materials Project"}, {"formula": "KCdCl3", "space_group": "Pnma", "share_of_atoms": 0.179, "formation_energy_eV_per_atom": -1.759, "structure_is_from": "the Materials Project"}], "energy_above_that_mixture_meV_per_atom": 11}, "measured": ["Measured at an unlisted temperature, in space group P6_3/mmc: a = 8.780 Å and c = 15.521 Å (Burns et al., The Canadian Mineralogist, 2002; COD 9004703). The relaxed volume is 0.5% larger. The relaxed crystal is less symmetric than the measured one: its cell's shape differs by strains of up to 0.5%, and its atoms are displaced by up to 0.13 Å.", "Measured on KCdCu7Se2Cl9O8 (P63/mmc): volume 18.51 Å³/atom (diffraction)."], "notes_on_the_results": {"notes": ["The crystal's relaxation began in space group P6_3/mmc with 56 atoms in the primitive cell, and didn't keep that symmetry.", "Through its 2 O and 3 Cl, Cu1 shares edges with 6 Cu. Through their 3 O and 3 Cl, Cu2 to Cu5 each share edges with 4 Cu, and corners with 1 Cu (Cu–Cl–Cu 152°), 2 Cd and 2 Se. Through its 6 Cl, each Cd shares corners with 12 Cu. Through its 3 O, each Se shares corners with 6 Cu. That count leaves out K.", "The formation energy is relative to bcc K, fcc Cu, hcp Cd, O₂ molecules, trigonal Se and Cl₂ molecules.", "Another structure of this formula, a measured one (COD 9004703) in space group P6_3/mmc, lies 1 meV per atom above the crystal, which counts as a tie, and has nearly the same volume.", "The band gap is indirect, from the zone-boundary point k = (0.5, 0.5, 0) to Γ. The least direct gap lies at the zone-boundary point k = (1, 0, 0). Here k is in the reciprocal axes of the conventional cell.", "Without a U, the gap in r²SCAN of a compound with moments on an open d shell can be several times too narrow."]}, "run_times": {"relaxation_and_ground_state": ["The learned potential PET-MAD, first guess at the structure, which DFT may not use (56 atoms): 15 s on 4 vCPUs (AMD EPYC).", "r²SCAN single point, 53 runs (spin-polarised): from 28 s (56 atoms, 18 k-points) to 3.0 min (56 atoms, 50 k-points) on 16 vCPUs (Intel Xeon), summing to 61 min.", "r²SCAN single point (56 atoms, 18 k-points, light settings): 42 s on 4 vCPUs (Intel Xeon).", "r²SCAN relaxation, 4 runs (56 atoms, 32 k-points, spin-polarised): from 90 s (7 steps) to 7.1 min (8 steps) on 16 vCPUs (Intel Xeon), summing to 20 min.", "r²SCAN single point with band energies, 2 runs (56 atoms, 50 k-points, spin-polarised): 7.3 min (bands at 55 k-points) and 9.2 min (bands at 44 k-points) on 16 vCPUs (Intel Xeon).", "Together these used 26 vCPU-hours."]}}